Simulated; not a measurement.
{"formula": "CaZn2GaSi", "space_group": "I-4m2", "property": "plasma frequency and Fermi velocity", "method": {"name": "r²SCAN", "program": "The DFT code and BoltzTraP2 26.3.1", "known_error": "In our tests on 28 metals, its plasma frequencies missed the measured ones by 13% in the median and were mostly too high, most of all in the magnets Fe and FeSn, at 1.7 and 2.6 times the measured."}, "notes": ["BoltzTraP2 interpolated the bands from 210 irreducible k-points. The sums over the Fermi surface are at 300 K, without spin–orbit coupling. The plasma frequency is Drude's, unscreened. All electrons are taken to have one mean free path λ, which isn't calculated. Correlations that make electrons heavier are left out."], "values": {"plasma_frequency_eV": 5.51, "rms_fermi_velocity_1e5_m_per_s": 10.2, "resistivity_times_mean_free_path_1e-16_ohm_m2": 18.5, "lowest_plasma_frequency_eV": 2.12, "highest_plasma_frequency_eV": 6.58, "resistivity_times_mean_free_path_along_best_axis_1e-16_ohm_m2": 13.3, "resistivity_times_mean_free_path_along_worst_axis_1e-16_ohm_m2": 84.0}, "structure": {"cell": {"a": 4.052, "c": 11.094}, "sites": [["Ca", "2a", 0, 0, 0], ["Zn", "4e", 0, 0, 0.3903], ["Ga", "2c", 0, 0.5, 0.25], ["Si", "2d", 0, 0.5, 0.75]], "relaxed_in": "r²SCAN", "starting_structure": "a calculated one from the Open Quantum Materials Database"}, "ground_state": {"method": "r²SCAN", "program": "dft", "energy_above_hull_meV_per_atom": 89, "magnetic_order": "none"}, "notes_on_the_results": {"notes": ["The plasma frequency is 6.58 eV in the ab plane and 2.12 along c, with a root mean square of 5.51. On their own k-mesh, these sums have 0.20 states per eV and atom at the Fermi level.", "The resistivity times λ is 13.3 × 10⁻¹⁶ Ω m² in the ab plane and 84.0 along c, with a harmonic mean of 18.5."]}, "run_times": {"this_property": ["r²SCAN single point with band energies, 3 runs (5 atoms, 512 k-points): from 23 s (bands at 89 k-points) to 47 s (bands at 320 k-points) on 4 vCPUs (Intel Xeon), summing to 1.7 min.", "BoltzTraP2, band interpolation and Boltzmann transport, 2 runs (5 atoms, 3 bands): 7 s (89 irreducible k-points) and 8 s (210 irreducible k-points) on 4 vCPUs (Intel Xeon).", "Together these used 7.9 vCPU-minutes."]}}